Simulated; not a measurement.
{"formula": "Ni3Bi2S2", "space_group": "C2/m", "property": "orbital make-up of the electronic states", "method": {"name": "r²SCAN, with Löwdin's projections of the states", "program": "our DFT code", "known_error": "In our tests on 61 crystals, our DFT code and VASP agreed within 0.05 eV on a centre and 1 point on a share nine times in ten, but another choice of orbitals often changes a share by 10 to 60% of itself, and typically moves a centre by 0.1 eV, or by 0.3 for an early metal's d and 0.7 for a metal's p."}, "notes": ["Our DFT code projects the states on free atoms' orbitals, made orthogonal by Löwdin's method, and our own script averages over energy, so counts and shares are approximate.", "A shell's centre is the mean energy of the middle 80% of its filled states, over all its element's atoms, and its marks are the means around their 10% and 90% points. Its count includes its share of the bonds, so a formally empty shell has one too.", "Energies are from the Fermi level, and states are counted down to −12 eV, or −17 for Bi 6s, Bi 6p and S 3p. A shell may have gaps between its marks, so its centre is a mean and needn't be a level. Weight in a distant band can pull a mark far out, and the centre too.", "Densities of states are of both spins, and are converged to about 5%, except beside narrow peaks and in dips. Those at the Fermi level are averaged over about 0.1 eV, so beside a steep edge they take in its tail.", "The rest of the states lies in shells that aren't named, such as most elements' outer s, or in no orbital, as between the atoms. Most metals' empty p shells aren't projected on, so their neighbours' counts and shares take in part of that weight.", "These states are calculated without spin–orbit coupling, which would split Bi 6p.", "The remaining notes are on the crystal's structure and ground state.", "A measured crystal that otherwise matches it is reported with a distortion to a lower symmetry, which the calculated one lacks."], "values": {"filled_shells": {"Ni 3d": {"electrons_per_atom": 8.8, "centre_eV": -2.28, "lower_mark_eV": -4.2, "upper_mark_eV": -1.2}, "Bi 6s": {"electrons_per_atom": 1.9, "centre_eV": -11.46, "lower_mark_eV": -12.1, "upper_mark_eV": -6.2}, "Bi 6p": {"electrons_per_atom": 3.1, "centre_eV": -3.74, "lower_mark_eV": -6.7, "upper_mark_eV": -1.1}, "S 3p": {"electrons_per_atom": 4.6, "centre_eV": -4.59, "lower_mark_eV": -6.4, "upper_mark_eV": -1.5}}, "states_at_the_fermi_level_per_eV_per_atom": 0.29, "mean_states_per_eV_per_atom_in_ranges_from_the_fermi_level": {"−1.5 to 0 eV": 0.66, "−0.3 to 0 eV": 0.31, "0 to 0.3 eV": 0.29, "0 to 1.5 eV": 0.52}, "shares_at_the_fermi_level_percent": {"Ni 3d": 40, "Bi 6p": 36, "S 3p": 16, "Bi 6s": 1, "the rest": 8}, "states_at_the_fermi_level_per_eV_per_atom_of_its_element": {"Ni 3d": 0.27, "Bi 6s": 0.012, "Bi 6p": 0.37, "S 3p": 0.16}}, "structure": {"cell": {"a": 11.111, "b": 8.07, "c": 8.059, "beta": 45.48}, "sites": [["Ni", "4e", 0.25, 0.25, 0], ["Ni", "4g", 0, 0.2309, 0], ["Ni", "4i", 0.2286, 0, 0.2883], ["Bi", "4i", 0.0032, 0, 0.2438], ["Bi", "4i", 0.4922, 0, 0.7819], ["S", "8j", 0.2274, 0.2691, 0.2893]], "relaxed_in": "r²SCAN", "starting_structure": "a measured one from the Crystallography Open Database"}, "ground_state": {"method": "r²SCAN", "program": "our DFT code", "energy_above_hull_meV_per_atom": 0, "magnetic_order": "none"}, "notes_on_the_results": {"notes": ["Within 1.5 eV of the Fermi level the density of states, per eV and atom and averaged over about 0.1 eV, is highest (1.72) at the lower end of that range. Within 1.5 eV of the Fermi level it is lowest (0.27) at −0.40 eV.", "The remaining notes are on the crystal's structure and ground state.", "The crystal's relaxation began in space group C2/m with 28 atoms in the primitive cell, and ended within 0.03 Å of a smaller cell in that group.", "Spin–orbit coupling takes the ground state's density of states at the Fermi level from 0.29 to 0.39 per eV per atom."]}, "run_times": {"this_property": ["Our DFT code, r²SCAN single point with density of states (14 atoms, 7×7×7 k-mesh, 12×12×12 k-mesh for the density of states): 1.7 min on 16 vCPUs (AMD EPYC)."]}}